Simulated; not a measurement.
{"formula": "Pd7Ge2Bi", "space_group": "I4/mmm", "property": "electric field gradients and quadrupole couplings", "method": {"name": "r²SCAN", "program": "our DFT code", "known_error": "In our tests on 74 crystals, 83 quadrupole couplings of various elements lay typically 10% from the measured ones, and within 25% four times in five, though small ones can be far off."}, "notes": ["The gradients are for atoms at rest. Vzz is the tensor's principal value of largest size. A coupling is the size of eQVzz/h, for the isotope's tabulated quadrupole moment Q (Stone, IAEA, INDC(NDS)-0833, 2021, and for Bi arXiv:2503.19488). A site's number counts its element's sites in the structure's order. The gradients are calculated with harder PAW data than usual, which can change the gradients at elements other than Bi by about a tenth.", "Spin–orbit coupling is left out, which can move the gradients at and beside Bi. In our tests it moved some heavy elements' by next to nothing, and Bi's in Bi₂Se₃ by over half."], "caution": "Some of these results are doubtful; see the notes after them.", "structure": {"cell": {"a": 4.049, "c": 20.405}, "sites": [["Pd", "2a", 0, 0, 0], ["Pd", "4d", 0, 0.5, 0.25], ["Pd", "8g", 0, 0.5, 0.1055], ["Ge", "4e", 0, 0, 0.1758], ["Bi", "2b", 0, 0, 0.5]], "relaxed_in": "r²SCAN", "starting_structure": "a calculated one from the Alexandria database"}, "values": {"sites": {"Pd1": {"Vzz_1e21_V_per_m2": -7.37, "asymmetry": 0.0, "isotope": "105Pd", "quadrupole_coupling_size_MHz": 118, "highest_NQR_line_MHz": 35.3}, "Pd2": {"Vzz_1e21_V_per_m2": 0.57, "asymmetry": 0.0, "isotope": "105Pd", "quadrupole_coupling_size_MHz": 9.04, "highest_NQR_line_MHz": 2.71}, "Pd3": {"Vzz_1e21_V_per_m2": -1.87, "asymmetry": 0.18, "isotope": "105Pd", "quadrupole_coupling_size_MHz": 29.8, "highest_NQR_line_MHz": 8.87}, "Ge": {"Vzz_1e21_V_per_m2": -1.13, "asymmetry": 0.0, "isotope": "73Ge", "quadrupole_coupling_size_MHz": 5.34, "highest_NQR_line_MHz": 0.889}, "Bi": {"Vzz_1e21_V_per_m2": 3.96, "asymmetry": 0.0, "Vzz_axis": "along c", "isotope": "209Bi", "quadrupole_coupling_size_MHz": 40.4, "highest_NQR_line_MHz": 6.73}}}, "ground_state": {"method": "r²SCAN", "program": "our DFT code", "energy_above_hull_meV_per_atom": 21, "magnetic_order": "none"}, "notes_on_the_results": {"notes": ["By Löwdin's projections, Bi's p orbital along the axis of Vzz holds 1.08 electrons, and the two across it 1.05 each on average. These counts move charge from anions to cations, so they compare only between sites with like neighbours, and to about 0.03 electron. In our tests an imbalance of under 0.2 electron followed the gradient poorly.", "The gradient at Pd1, Pd2 and Pd3 is what is left of large parts that cancel. In our repeats of gradients over 0.3 × 10²¹ V/m² that passed our other checks, our DFT code's and VASP's sizes differed by over a quarter at 3 of 36 sites of Pd and 12 of 55 of Pt.", "At Pd1, Pd2, Pd3 and Ge, a coarser mesh of k-points may change the gradient by up to a quarter, or by 0.04 × 10²¹ V/m² where it is small."]}, "run_times": {"this_property": ["Our DFT code, r²SCAN single point with electric field gradients (10 atoms, 2,352 k-points, 800 eV cutoff): 59 s on 16 vCPUs (Intel Xeon).", "Our DFT code, r²SCAN single point with electric field gradients (10 atoms, 1,152 k-points, 800 eV cutoff): 50 s on 4 vCPUs (AMD EPYC).", "Our DFT code, r²SCAN single point (10 atoms, 576 k-points): 18 s on 4 vCPUs (AMD EPYC).", "Together these used 20 vCPU-minutes."]}}